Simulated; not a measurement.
{"formula": "Zr15VO32", "space_group": "P1", "property": "electric field gradients and quadrupole couplings", "method": {"name": "r²SCAN+U (U = 1 eV on V)", "program": "dft", "known_error": "In our tests on 74 crystals, none a known magnet or with a U, 83 quadrupole couplings lay typically 10% from the measured ones, but small ones can be far off, and in four salts with nearly degenerate d orbitals Fe's Mössbauer splittings were mostly 1.6 to 3 times too large."}, "notes": ["The gradients are for atoms at rest. Vzz is the tensor's principal value of largest size. A coupling is the size of eQVzz/h, for the isotope's tabulated quadrupole moment Q (Stone, IAEA, INDC(NDS)-0833, 2021). A site's number counts its element's sites in the structure's order.", "The gradients are those of the magnetic state, whose order, uneven filling of the orbitals or slight distortion can give a site a gradient or an asymmetry that the structure's symmetry forbids. Where it makes a site's atoms differ, the largest is given. An NQR line leaves out the hyperfine field of that order, which would split it.", "The remaining notes are on the crystal's structure and ground state.", "r²SCAN+U can choose the wrong magnetic order, or give one to a crystal that really has none.", "A U can give moments to a compound with one d electron that really has none, as it does the metal SrVO₃, and VO₂, whose ions really pair."], "caution": "Some of these results are doubtful; see the notes after them.", "values": {"sites": {"Zr1": {"Vzz_1e21_V_per_m2": 5.12, "asymmetry": 0.47, "isotope": "91Zr", "quadrupole_coupling_size_MHz": 21.8, "highest_NQR_line_MHz": 6.29}, "Zr2": {"Vzz_1e21_V_per_m2": 4.71, "asymmetry": 0.24, "isotope": "91Zr", "quadrupole_coupling_size_MHz": 20.0, "highest_NQR_line_MHz": 5.94}, "Zr3": {"Vzz_1e21_V_per_m2": 9.74, "asymmetry": 0.94, "isotope": "91Zr", "quadrupole_coupling_size_MHz": 41.4, "highest_NQR_line_MHz": 11.1}, "Zr4": {"Vzz_1e21_V_per_m2": 6.49, "asymmetry": 0.48, "isotope": "91Zr", "quadrupole_coupling_size_MHz": 27.6, "highest_NQR_line_MHz": 7.95}, "Zr5": {"Vzz_1e21_V_per_m2": 4.5, "asymmetry": 0.69, "isotope": "91Zr", "quadrupole_coupling_size_MHz": 19.2, "highest_NQR_line_MHz": 5.34}, "Zr6": {"Vzz_1e21_V_per_m2": 4.53, "asymmetry": 0.34, "isotope": "91Zr", "quadrupole_coupling_size_MHz": 19.3, "highest_NQR_line_MHz": 5.66}, "Zr7": {"Vzz_1e21_V_per_m2": 6.08, "asymmetry": 0.92, "isotope": "91Zr", "quadrupole_coupling_size_MHz": 25.9, "highest_NQR_line_MHz": 6.93}, "Zr8": {"Vzz_1e21_V_per_m2": 5.0, "asymmetry": 0.45, "isotope": "91Zr", "quadrupole_coupling_size_MHz": 21.3, "highest_NQR_line_MHz": 6.15}, "Zr9": {"Vzz_1e21_V_per_m2": 4.62, "asymmetry": 0.88, "isotope": "91Zr", "quadrupole_coupling_size_MHz": 19.7, "highest_NQR_line_MHz": 5.31}, "Zr10": {"Vzz_1e21_V_per_m2": 4.93, "asymmetry": 0.15, "isotope": "91Zr", "quadrupole_coupling_size_MHz": 21.0, "highest_NQR_line_MHz": 6.26}, "Zr11": {"Vzz_1e21_V_per_m2": 5.46, "asymmetry": 0.99, "isotope": "91Zr", "quadrupole_coupling_size_MHz": 23.2, "highest_NQR_line_MHz": 6.15}, "Zr12": {"Vzz_1e21_V_per_m2": 5.46, "asymmetry": 0.19, "isotope": "91Zr", "quadrupole_coupling_size_MHz": 23.2, "highest_NQR_line_MHz": 6.92}, "Zr13": {"Vzz_1e21_V_per_m2": -6.5, "asymmetry": 0.92, "isotope": "91Zr", "quadrupole_coupling_size_MHz": 27.7, "highest_NQR_line_MHz": 7.41}, "Zr14": {"Vzz_1e21_V_per_m2": 4.84, "asymmetry": 0.13, "isotope": "91Zr", "quadrupole_coupling_size_MHz": 20.6, "highest_NQR_line_MHz": 6.16}, "Zr15": {"Vzz_1e21_V_per_m2": 6.75, "asymmetry": 0.27, "isotope": "91Zr", "quadrupole_coupling_size_MHz": 28.7, "highest_NQR_line_MHz": 8.5}, "V": {"Vzz_1e21_V_per_m2": 10.3, "asymmetry": 0.23, "Vzz_axis": "at 23° to its shortest bond (to O)", "isotope": "51V", "quadrupole_coupling_size_MHz": 13.0, "highest_NQR_line_MHz": 2.77}, "O1": {"Vzz_1e21_V_per_m2": 0.96, "asymmetry": 0.86, "isotope": "17O", "quadrupole_coupling_size_MHz": 0.596, "highest_NQR_line_MHz": 0.161}, "O2": {"Vzz_1e21_V_per_m2": 0.99, "asymmetry": 0.49, "isotope": "17O", "quadrupole_coupling_size_MHz": 0.61, "highest_NQR_line_MHz": 0.175}, "O3": {"Vzz_1e21_V_per_m2": -0.56, "asymmetry": 0.91, "isotope": "17O", "quadrupole_coupling_size_MHz": 0.348, "highest_NQR_line_MHz": 0.094}, "O4": {"Vzz_1e21_V_per_m2": 2.57, "asymmetry": 0.32, "isotope": "17O", "quadrupole_coupling_size_MHz": 1.59, "highest_NQR_line_MHz": 0.468}, "O5": {"Vzz_1e21_V_per_m2": 1.14, "asymmetry": 0.84, "isotope": "17O", "quadrupole_coupling_size_MHz": 0.704, "highest_NQR_line_MHz": 0.191}, "O6": {"Vzz_1e21_V_per_m2": 1.21, "asymmetry": 0.92, "isotope": "17O", "quadrupole_coupling_size_MHz": 0.748, "highest_NQR_line_MHz": 0.2}, "O7": {"Vzz_1e21_V_per_m2": 1.27, "asymmetry": 0.42, "isotope": "17O", "quadrupole_coupling_size_MHz": 0.789, "highest_NQR_line_MHz": 0.229}, "O8": {"Vzz_1e21_V_per_m2": 2.42, "asymmetry": 0.69, "isotope": "17O", "quadrupole_coupling_size_MHz": 1.5, "highest_NQR_line_MHz": 0.417}, "O9": {"Vzz_1e21_V_per_m2": -3.19, "asymmetry": 0.26, "isotope": "17O", "quadrupole_coupling_size_MHz": 1.98, "highest_NQR_line_MHz": 0.585}, "O10": {"Vzz_1e21_V_per_m2": 1.55, "asymmetry": 0.69, "isotope": "17O", "quadrupole_coupling_size_MHz": 0.96, "highest_NQR_line_MHz": 0.267}, "O11": {"Vzz_1e21_V_per_m2": 1.12, "asymmetry": 0.02, "isotope": "17O", "quadrupole_coupling_size_MHz": 0.696, "highest_NQR_line_MHz": 0.209}, "O12": {"Vzz_1e21_V_per_m2": 1.18, "asymmetry": 0.47, "isotope": "17O", "quadrupole_coupling_size_MHz": 0.73, "highest_NQR_line_MHz": 0.21}, "O13": {"Vzz_1e21_V_per_m2": 1.38, "asymmetry": 0.63, "isotope": "17O", "quadrupole_coupling_size_MHz": 0.857, "highest_NQR_line_MHz": 0.241}, "O14": {"Vzz_1e21_V_per_m2": 0.93, "asymmetry": 0.11, "isotope": "17O", "quadrupole_coupling_size_MHz": 0.578, "highest_NQR_line_MHz": 0.173}, "O15": {"Vzz_1e21_V_per_m2": 0.92, "asymmetry": 0.5, "isotope": "17O", "quadrupole_coupling_size_MHz": 0.568, "highest_NQR_line_MHz": 0.163}, "O16": {"Vzz_1e21_V_per_m2": 2.8, "asymmetry": 0.38, "isotope": "17O", "quadrupole_coupling_size_MHz": 1.74, "highest_NQR_line_MHz": 0.507}, "O17": {"Vzz_1e21_V_per_m2": 3.54, "asymmetry": 0.25, "isotope": "17O", "quadrupole_coupling_size_MHz": 2.19, "highest_NQR_line_MHz": 0.65}, "O18": {"Vzz_1e21_V_per_m2": 1.09, "asymmetry": 0.32, "isotope": "17O", "quadrupole_coupling_size_MHz": 0.674, "highest_NQR_line_MHz": 0.198}, "O19": {"Vzz_1e21_V_per_m2": 1.0, "asymmetry": 0.51, "isotope": "17O", "quadrupole_coupling_size_MHz": 0.617, "highest_NQR_line_MHz": 0.177}, "O20": {"Vzz_1e21_V_per_m2": 1.19, "asymmetry": 0.51, "isotope": "17O", "quadrupole_coupling_size_MHz": 0.736, "highest_NQR_line_MHz": 0.211}, "O21": {"Vzz_1e21_V_per_m2": 2.47, "asymmetry": 0.25, "isotope": "17O", "quadrupole_coupling_size_MHz": 1.53, "highest_NQR_line_MHz": 0.453}, "O22": {"Vzz_1e21_V_per_m2": 1.1, "asymmetry": 0.52, "isotope": "17O", "quadrupole_coupling_size_MHz": 0.684, "highest_NQR_line_MHz": 0.196}, "O23": {"Vzz_1e21_V_per_m2": 1.24, "asymmetry": 0.3, "isotope": "17O", "quadrupole_coupling_size_MHz": 0.77, "highest_NQR_line_MHz": 0.227}, "O24": {"Vzz_1e21_V_per_m2": 1.23, "asymmetry": 0.06, "isotope": "17O", "quadrupole_coupling_size_MHz": 0.76, "highest_NQR_line_MHz": 0.228}, "O25": {"Vzz_1e21_V_per_m2": 0.87, "asymmetry": 0.73, "isotope": "17O", "quadrupole_coupling_size_MHz": 0.537, "highest_NQR_line_MHz": 0.149}, "O26": {"Vzz_1e21_V_per_m2": 2.23, "asymmetry": 0.3, "isotope": "17O", "quadrupole_coupling_size_MHz": 1.38, "highest_NQR_line_MHz": 0.407}, "O27": {"Vzz_1e21_V_per_m2": 1.07, "asymmetry": 0.4, "isotope": "17O", "quadrupole_coupling_size_MHz": 0.662, "highest_NQR_line_MHz": 0.193}, "O28": {"Vzz_1e21_V_per_m2": 1.2, "asymmetry": 0.44, "isotope": "17O", "quadrupole_coupling_size_MHz": 0.742, "highest_NQR_line_MHz": 0.215}, "O29": {"Vzz_1e21_V_per_m2": 1.13, "asymmetry": 0.45, "isotope": "17O", "quadrupole_coupling_size_MHz": 0.7, "highest_NQR_line_MHz": 0.202}, "O30": {"Vzz_1e21_V_per_m2": -1.3, "asymmetry": 0.55, "isotope": "17O", "quadrupole_coupling_size_MHz": 0.805, "highest_NQR_line_MHz": 0.229}, "O31": {"Vzz_1e21_V_per_m2": 0.72, "asymmetry": 0.56, "isotope": "17O", "quadrupole_coupling_size_MHz": 0.446, "highest_NQR_line_MHz": 0.127}, "O32": {"Vzz_1e21_V_per_m2": 1.7, "asymmetry": 0.72, "isotope": "17O", "quadrupole_coupling_size_MHz": 1.05, "highest_NQR_line_MHz": 0.292}}}, "structure": {"cell": {"a": 5.176, "b": 10.287, "c": 10.709, "alpha": 98.96, "beta": 90.37, "gamma": 90.63}, "sites": [["Zr", "1a", 0, 0, 0], ["Zr", "1a", 0.0085, 0.0003, 0.5019], ["Zr", "1a", -0.002, 0.5074, 0.0067], ["Zr", "1a", 0.4194, 0.997, 0.7527], ["Zr", "1a", 0.4226, 0.5014, 0.254], ["Zr", "1a", 0.4222, 0.0012, 0.2502], ["Zr", "1a", 0.4922, 0.7256, 0.0388], ["Zr", "1a", 0.5141, 0.223, 0.5391], ["Zr", "1a", 0.5067, 0.7232, 0.5465], ["Zr", "1a", 0.5066, 0.2296, 0.0397], ["Zr", "1a", 0.914, 0.7165, 0.7937], ["Zr", "1a", 0.9181, 0.7271, 0.2932], ["Zr", "1a", 0.9265, 0.225, 0.7896], ["Zr", "1a", 0.9265, 0.2259, 0.2897], ["Zr", "1a", 1.0089, 0.5026, 0.5065], ["V", "1a", 0.4219, 0.4804, 0.7384], ["O", "1a", 0.1376, 0.8944, 0.8248], ["O", "1a", 0.1421, 0.8961, 0.3256], ["O", "1a", 0.1501, 0.3947, 0.3271], ["O", "1a", 0.1781, 0.4075, 0.8179], ["O", "1a", 0.2149, 0.14, 0.6591], ["O", "1a", 0.2068, 0.6373, 0.1666], ["O", "1a", 0.2091, 0.1404, 0.1577], ["O", "1a", 0.22, 0.6283, 0.6684], ["O", "1a", 0.1743, 0.6532, 0.9271], ["O", "1a", 0.2181, 0.1406, 0.9074], ["O", "1a", 0.2177, 0.6392, 0.4149], ["O", "1a", 0.2247, 0.1386, 0.4082], ["O", "1a", 0.2849, 0.3978, 0.0721], ["O", "1a", 0.284, 0.8942, 0.5755], ["O", "1a", 0.2768, 0.897, 0.0758], ["O", "1a", 0.304, 0.3962, 0.5751], ["O", "1a", 0.6594, 0.3396, 0.7161], ["O", "1a", 0.6399, 0.8323, 0.2186], ["O", "1a", 0.6502, 0.3342, 0.2162], ["O", "1a", 0.6449, 0.8319, 0.7193], ["O", "1a", 0.6702, 0.5839, 0.879], ["O", "1a", 0.7074, 0.0919, 0.882], ["O", "1a", 0.7087, 0.5877, 0.3862], ["O", "1a", 0.712, 0.0883, 0.3835], ["O", "1a", 0.7261, 0.092, 0.6354], ["O", "1a", 0.7248, 0.5863, 0.6343], ["O", "1a", 0.7179, 0.0906, 0.1324], ["O", "1a", 0.7175, 0.5912, 0.1341], ["O", "1a", 0.7821, 0.8321, 0.4701], ["O", "1a", 0.7671, 0.8337, 0.9665], ["O", "1a", 0.7946, 0.3299, 0.4688], ["O", "1a", 0.7941, 0.3325, 0.9624]], "relaxed_in": "r²SCAN+U (U = 1 eV on V)", "starting_structure": "a calculated one from the Materials Project"}, "ground_state": {"method": "r²SCAN+U", "program": "dft", "energy_above_hull_meV_per_atom": 16, "magnetic_order": "ferromagnetic", "kind_of_order_is_decided_in_this_method": false}, "notes_on_the_results": {"notes": ["By Löwdin's projections, V's d orbitals hold 3.12 electrons, and dxy + dx²−y² − (dxz + dyz)/2 − dz² is +0.58, with z along the axis of Vzz. These counts move charge from anions to cations, so they compare only between sites with like neighbours, and to about 0.03 electron. A positive imbalance makes Vzz more positive, but uneven p orbitals, which aren't counted, often outweigh it.", "Where the asymmetry is near 1, Vzz's sign and axis say little.", "The remaining notes are on the crystal's structure and ground state.", "The magnetic order is undecided, since the lowest states are too close to rank with confidence.", "The electrons with a U may settle in several states, and this is the lowest that a search found in this cell."]}, "run_times": {"this_property": ["r²SCAN+U single point with electric field gradients (48 atoms, 80 k-points, spin-polarised): 3.5 min on 16 vCPUs (AMD EPYC).", "r²SCAN+U single point (48 atoms, 80 k-points, spin-polarised): 3.9 min on 16 vCPUs (AMD EPYC).", "Together these used 2.0 vCPU-hours."]}}